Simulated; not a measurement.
{"formula": "SrCr10O15", "space_group": "Cmce", "property": "band gap", "method": {"name": "HSE06, without phonons or spin–orbit coupling", "program": "dft", "known_error": "In our tests on 44 magnetic insulators of 3d metals, HSE06 missed the measured gap, mostly an edge of absorption, by 0.7 eV on average, and was usually too wide."}, "notes": ["Those differ slightly, which adds to the error of any difference between the runs, and can by itself fail a check.", "Whether the gap is direct is judged in the zone of the magnetic cell, which is twice as large as the crystal's primitive cell and folds its bands.", "HSE06 can hold up moments and open a false gap in a compound that is really a metal, as many with one d electron or a mixed valence are.", "The remaining notes are on the crystal's structure and ground state.", "r²SCAN+U can choose the wrong magnetic order, or give one to a crystal that really has none."], "caution": "The crystal's structure or ground state is in some doubt; see the notes after the results.", "values": {"band_gap_eV": 0.89, "gap_type": "direct", "least_direct_gap_eV": 0.89, "sizes_of_the_largest_moments_within_atomic_spheres_μB": {"Cr": 2.79}}, "structure": {"cell": {"a": 11.47, "b": 10.147, "c": 9.369}, "sites": [["Sr", "4a", 0, 0, 0], ["Cr", "8f", 0, 0.1844, 0.3655], ["Cr", "16g", 0.1262, 0.0824, 0.6444], ["Cr", "16g", 0.2452, 0.1644, 0.1161], ["O", "4b", 0.5, 0, 0], ["O", "8d", 0.2533, 0, 0], ["O", "8e", 0.25, 0.3166, 0.25], ["O", "8f", 0, 0.1409, 0.7666], ["O", "16g", 0.1284, 0.2365, 0.5055], ["O", "16g", 0.1299, 0.0922, 0.2562]], "relaxed_in": "r²SCAN+U (U = 1 eV on Cr)", "starting_structure": "a measured one from the Crystallography Open Database"}, "ground_state": {"method": "r²SCAN+U", "program": "dft", "energy_above_hull_meV_per_atom": 65, "band_gap_eV": 0.3, "magnetic_order": "antiferromagnetic"}, "notes_on_the_results": {"notes": ["The remaining notes are on the crystal's structure and ground state.", "The lowest calculated mixture of competing phases rests on the fitted energy of Cr, with which that metal's compounds are usually off by 0.1 eV for each of its atoms, and seldom by over 0.3. Alloys and other metal-rich compounds of Cr are left out in r²SCAN+U, and one of them might lower the mixture.", "In its magnetic order, a distortion strains the crystal by up to 0.4% and shifts atoms by up to 0.06 Å, which is averaged out in the structure that is given."]}, "run_times": {"this_property": ["HSE06 single point (104 atoms, 4 k-points, spin-polarised): 2.5 min on 32 vCPUs (AMD EPYC).", "PBEsol+U single point, 6 runs (104 atoms, 4 k-points, spin-polarised): 65 s to 4.6 min each on 4 vCPUs, summing to 17 min.", "PBEsol+U search for the lowest filling of the orbitals (104 atoms, 4 k-points, spin-polarised, light settings): 2.7 min on 4 vCPUs (AMD EPYC 9R45).", "HSE06 single point (104 atoms, 4 k-points, spin-polarised): 32 min on 32 vCPUs (Intel Xeon).", "HSE06 single point with band energies (104 atoms, 4 k-points, bands at 5 k-points, spin-polarised): 3.3 min on 32 vCPUs (AMD EPYC).", "Together these used 21 vCPU-hours."]}}